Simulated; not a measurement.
{"material": "P4/mmm MnPt(110) on P-3m1 PtSe₂(0001)", "family": "joints between two conductors", "design": {"substrate": "PtSe2", "film": "MnPt", "fit": 1}, "method": "One abrupt interface between two stoichiometric slabs in vacuum, at 0 K, with the film strained to the substrate. Indices are on the axes of each space group's standard setting. Each crystal was relaxed beforehand in r²SCAN+rVV10 in VASP. The learned potential PET-MAD ranked its faces and endings, and with D3 chose the arrangement, and but for magnetic metals and some other magnets set the film's thinning and inner displacements and each slab's far face, which DFT holds as they are. r²SCAN+rVV10 in our DFT code (PAW, 480 eV, dipole correction) relaxed up to 6 Å on each side of the interface, and the same atoms of each slab alone, for up to three pairs of endings. The values are those of the pair with the highest work of separation less the cost of its two cuts, which is the potential's less what the bare slabs gain in DFT.", "check_against_measurements": {"summary": "The works were compared with published values for 30 pairs. The 6 pairs of solid elements, whose values rest on estimated surface energies, were 0.27 J/m² off (root mean square), but the 24 of a metal on a carbide, nitride or boride, mostly measured as liquid drops and then raised by 28% (the median by which the solid metals' calculated surface energies exceed their liquids' measured surface tensions), were 1.3 J/m² too high on average, and their differences hardly beat predicting none (1.15 against 1.26 J/m²). The work functions of 41 faces, nearly all of elements, were 0.31 eV off, and 0.11 eV too low on average. Works between other compounds, and the distance, are unchecked. About a fifth of the library was added after this comparison: most of its magnets, ordered alloys and semimetals, every crystal of over 24 atoms, and those with Pr, Nd or a noble gas.", "properties": {"work of separation": {"bar": "missed, with an error in a change of 1.18 J/m², against a bar of 0.45 and 1.44 for predicting no change", "least_change_taken_as_resolved": "1.45 J/m²"}, "contact potential": {"bar": "missed, with an error in a change of 0.41 eV, against a bar of 0.30 and 0.82 for predicting no change", "least_change_taken_as_resolved": "0.45 eV"}}}, "warnings": ["r²SCAN often makes a magnetic metal's moments too large, as it may MnPt's.", "Nothing tests how far the two crystals would react in time, or whether this interface could be grown. Other faces, endings or oxygen contents can give very different values."], "caution": "Some of these results are doubtful; see the notes after them.", "substrate": {"formula": "PtSe2", "space_group": "P-3m1", "lattice_lengths_A": [3.73, 3.73, 5.346], "face": "(0001)", "cells_in_the_ending": 1, "outer_planes_before_relaxing": "Se, Pt at 1.3 Å, Se at 2.6 Å", "on_the_relaxed_bare_face": "each element's outermost atom lies at a depth of 0.0 Å for Se and 1.3 Å for Pt", "bare_work_function_eV": 4.96}, "film": {"formula": "MnPt", "space_group": "P4/mmm", "lattice_lengths_A": [2.826, 2.826, 3.649], "face": "(110)", "cells_in_the_ending": 1, "outer_planes_before_relaxing": "MnPt, MnPt at 2.0 Å", "on_the_relaxed_bare_face": "each element's outermost atom lies at a depth of 0.0 Å for Mn and 0.2 Å for Pt", "note": "The lattice lengths are the unstrained crystal's, and the bare levels the strained film's.", "bare_work_function_eV": 4.61}, "fit": "5 cells of MnPt(110) on 6 of PtSe₂(0001), with [001] along [11-20], in 72.3 Å² and 114 atoms; the film is strained by +2.2% and −3.0% in the plane and +0.4% along its normal", "values": {"work_of_separation_J_per_m2": 1.48, "shortest_distance_across_A": 2.44, "contact_potential_eV": -0.35}, "standard_errors": {"contact_potential_eV": 0.2}, "definitions": {"work_of_separation_J_per_m2": "The energy to part the interface into two relaxed slabs, with the film still strained.", "shortest_distance_across_A": "The shortest distance between an atom of the substrate and one of the film.", "contact_potential_eV": "The film's work function less the substrate's, on the bare faces that join.", "standard_errors": "Rough allowances for tied endings, a field in a slab, charge in r²SCAN's bands or a semimetal's gap on the k-mesh. They aren't statistical, and leave out the method's own error."}, "search": ["the learned potential PET-MAD, with D3's dispersion, relaxed 32 placings, and has a work of separation of 1.87 J/m² for this one", "PtSe₂ ends, before relaxing and in one cell of its face, in Se, Pt at 1.3 Å, Se at 2.6 Å", "MnPt ends, before relaxing and in one cell of its face, in MnPt, MnPt at 2.0 Å", "MnPt's (110) is (100) on the fcc-like axes that are often used for it", "the potential has no spin, and was given V in place of Mn", "in the search, magnetic MnPt kept its bulk's structure throughout"], "other_endings": [], "bonding": "shortest distance across 2.44 Å (Pt–Se, the film's atom first); contacts within 1.17 times their covalent radii and 0.7 Å of both atoms' shortest: Pt–Se 6.9 per nm² at 2.44–2.60 Å, Mn–Se 6.9 per nm² at 2.52–2.75 Å", "magnetism": ["bulk MnPt is antiferromagnetic, with 4.0 µB on Mn, which came lowest from 6 collinear starts in VASP's r²SCAN before it was relaxed, by 72 meV for each magnetic atom; longer and non-collinear orders weren't tried, and the real crystal's may differ", "in our DFT code's spheres, which differ from VASP's, its magnetic atoms nearest the interface have 4.0 to 4.2 µB on Mn, against 4.2 µB on Mn at the bare face; inside the slab they have 4.0 µB on Mn", "MnPt's cells are counted as magnetic ones, and its slab's moments needn't cancel", "with spins started as in the bulk, the joined cell has −0.4 µB, and its parts −0.1"], "moments_of_the_structures_atoms_bohr_magnetons": [-0.0, -0.0, 0.0, -0.0, -0.0, 0.0, -0.01, -0.07, 0.0, -0.0, -0.0, -0.0, -0.0, -0.0, 0.0, 0.02, 0.02, -0.01, -0.0, -0.0, 0.0, 0.0, 0.0, 0.0, 0.02, 0.03, 0.0, 0.0, -0.0, 0.0, -0.0, -0.0, 0.0, -0.02, -0.04, -0.0, -0.0, -0.0, 0.0, -0.0, -0.01, 0.0, -0.04, -0.09, 0.02, -0.0, -0.0, 0.0, -0.0, -0.01, 0.0, -0.02, -0.03, 0.01, -0.06, -4.22, 4.03, 0.0, -0.02, -4.0, 4.0, 0.01, -0.0, -3.97, 4.16, 0.07, -0.06, -4.22, 4.03, 0.0, -0.02, -4.0, 3.98, 0.01, -0.01, -3.95, 4.16, 0.09, -0.06, -4.22, 4.03, 0.0, -0.02, -4.0, 3.97, 0.01, -0.01, -3.96, 4.14, 0.07, -0.06, -4.22, 4.03, 0.0, -0.02, -4.01, 3.99, 0.02, -0.02, -3.99, 4.12, 0.05, -0.06, -4.22, 4.02, 0.0, -0.02, -4.01, 4.01, 0.02, -0.01, -3.99, 4.01, 0.07], "structure": {"cell_A": [[3.73, 0.0, 0.0], [0.0, 19.383, 0.0], [0.0, 0.0, 38.4]], "symbols": "Se Pt Se Se Pt Se Se Pt Se Se Pt Se Se Pt Se Se Pt Se Se Pt Se Se Pt Se Se Pt Se Se Pt Se Se Pt Se Se Pt Se Se Pt Se Se Pt Se Se Pt Se Se Pt Se Se Pt Se Se Pt Se Pt Mn Mn Pt Pt Mn Mn Pt Pt Mn Mn Pt Pt Mn Mn Pt Pt Mn Mn Pt Pt Mn Mn Pt Pt Mn Mn Pt Pt Mn Mn Pt Pt Mn Mn Pt Pt Mn Mn Pt Pt Mn Mn Pt Pt Mn Mn Pt Pt Mn Mn Pt Pt Mn Mn Pt Pt Mn Mn Pt", "substrate_atoms": 54, "positions_from_the_learned_potential_A": [[1.87, 1.08, 6.52], [0.01, 19.38, 7.82], [0.0, 2.15, 9.11], [1.87, 1.08, 11.81], [0.0, 0.0, 13.11], [0.0, 2.15, 14.42], [1.89, 1.04, 17.03], [0.04, 19.36, 18.34], [3.64, 2.17, 19.7], [0.01, 4.31, 6.52], [1.87, 3.23, 7.82], [1.87, 5.38, 9.11], [3.73, 4.31, 11.81], [1.87, 3.23, 13.11], [1.87, 5.38, 14.42], [0.03, 4.31, 16.94], [1.88, 3.22, 18.25], [1.92, 5.34, 19.52], [1.87, 7.54, 6.52], [0.01, 6.46, 7.82], [0.0, 8.61, 9.11], [1.87, 7.54, 11.81], [0.0, 6.46, 13.11], [0.0, 8.61, 14.42], [1.91, 7.62, 17.05], [0.03, 6.47, 18.28], [0.09, 8.53, 19.77], [0.01, 10.77, 6.52], [1.87, 9.69, 7.82], [1.87, 11.84, 9.11], [3.73, 10.77, 11.81], [1.87, 9.69, 13.11], [1.87, 11.85, 14.42], [3.68, 10.76, 17.08], [1.88, 9.72, 18.43], [1.74, 11.93, 19.71], [1.87, 14.0, 6.52], [0.01, 12.92, 7.82], [0.0, 15.07, 9.11], [1.87, 14.0, 11.81], [0.0, 12.92, 13.11], [0.0, 15.08, 14.42], [1.9, 13.99, 16.91], [3.72, 12.95, 18.25], [0.02, 15.1, 19.51], [0.01, 17.23, 6.52], [1.87, 16.15, 7.82], [1.87, 18.31, 9.11], [3.73, 17.23, 11.81], [1.87, 16.15, 13.11], [1.87, 18.31, 14.42], [3.72, 17.26, 16.96], [1.86, 16.17, 18.21], [1.93, 18.25, 19.71], [0.67, 1.41, 31.88], [2.53, 18.86, 31.88], [2.53, 1.41, 29.87], [0.67, 18.86, 29.87], [0.67, 1.41, 27.87], [2.53, 18.86, 27.87], [2.53, 1.41, 25.86], [0.67, 18.86, 25.86], [0.67, 1.41, 23.86], [2.53, 18.86, 23.86], [2.53, 1.41, 21.85], [0.67, 18.86, 21.85], [0.67, 16.92, 31.88], [2.53, 14.98, 31.88], [2.53, 16.92, 29.87], [0.67, 14.98, 29.87], [0.67, 16.92, 27.87], [2.53, 14.98, 27.87], [2.53, 16.92, 25.86], [0.67, 14.98, 25.86], [0.67, 16.92, 23.86], [2.53, 14.98, 23.86], [2.53, 16.92, 21.85], [0.67, 14.98, 21.85], [0.67, 13.04, 31.88], [2.53, 11.1, 31.88], [2.53, 13.04, 29.87], [0.67, 11.1, 29.87], [0.67, 13.04, 27.87], [2.53, 11.1, 27.87], [2.53, 13.04, 25.86], [0.67, 11.1, 25.86], [0.67, 13.04, 23.86], [2.53, 11.1, 23.86], [2.53, 13.04, 21.85], [0.67, 11.1, 21.85], [0.67, 9.17, 31.88], [2.53, 7.23, 31.88], [2.53, 9.17, 29.87], [0.67, 7.23, 29.87], [0.67, 9.17, 27.87], [2.53, 7.23, 27.87], [2.53, 9.17, 25.86], [0.67, 7.23, 25.86], [0.67, 9.17, 23.86], [2.53, 7.23, 23.86], [2.53, 9.17, 21.85], [0.67, 7.23, 21.85], [0.67, 5.29, 31.88], [2.53, 3.35, 31.88], [2.53, 5.29, 29.87], [0.67, 3.35, 29.87], [0.67, 5.29, 27.87], [2.53, 3.35, 27.87], [2.53, 5.29, 25.86], [0.67, 3.35, 25.86], [0.67, 5.29, 23.86], [2.53, 3.35, 23.86], [2.53, 5.29, 21.85], [0.67, 3.35, 21.85]], "relaxed_positions_A": [[1.87, 1.08, 6.52], [0.01, 19.38, 7.82], [0.0, 2.15, 9.11], [1.87, 1.08, 11.81], [0.0, 0.0, 13.11], [0.0, 2.15, 14.42], [1.9, 1.06, 16.97], [0.02, 19.43, 18.31], [3.76, 2.34, 19.61], [0.01, 4.31, 6.52], [1.87, 3.23, 7.82], [1.87, 5.38, 9.11], [3.73, 4.31, 11.81], [1.87, 3.23, 13.11], [1.87, 5.38, 14.42], [0.02, 4.31, 16.79], [1.9, 3.27, 18.12], [1.9, 5.38, 19.4], [1.87, 7.54, 6.52], [0.01, 6.46, 7.82], [0.0, 8.61, 9.11], [1.87, 7.54, 11.81], [0.0, 6.46, 13.11], [0.0, 8.61, 14.42], [1.91, 7.6, 16.92], [0.02, 6.46, 18.12], [0.12, 8.43, 19.72], [0.01, 10.77, 6.52], [1.87, 9.69, 7.82], [1.87, 11.84, 9.11], [3.73, 10.77, 11.81], [1.87, 9.69, 13.11], [1.87, 11.85, 14.42], [3.66, 10.74, 17.06], [1.86, 9.67, 18.33], [1.67, 11.77, 19.74], [1.87, 14.0, 6.52], [0.01, 12.92, 7.82], [0.0, 15.07, 9.11], [1.87, 14.0, 11.81], [0.0, 12.92, 13.11], [0.0, 15.08, 14.42], [1.9, 14.0, 16.99], [3.71, 12.91, 18.29], [0.06, 15.05, 19.61], [0.01, 17.23, 6.52], [1.87, 16.15, 7.82], [1.87, 18.31, 9.11], [3.73, 17.23, 11.81], [1.87, 16.15, 13.11], [1.87, 18.31, 14.42], [3.71, 17.26, 17.05], [1.86, 16.17, 18.32], [1.83, 18.4, 19.7], [0.66, 1.41, 31.95], [2.53, 18.86, 31.95], [2.53, 1.41, 29.95], [0.66, 18.86, 29.95], [0.66, 1.41, 27.94], [2.53, 18.86, 27.94], [2.53, 1.42, 25.92], [0.67, 18.86, 25.95], [0.67, 1.4, 23.93], [2.56, 18.84, 23.92], [2.54, 1.39, 21.87], [0.74, 18.83, 21.98], [0.66, 16.92, 31.95], [2.53, 14.98, 31.95], [2.53, 16.92, 29.95], [0.66, 14.98, 29.95], [0.66, 16.92, 27.94], [2.53, 14.98, 27.94], [2.53, 16.92, 25.94], [0.66, 14.98, 25.96], [0.67, 16.91, 23.97], [2.51, 14.98, 23.93], [2.54, 16.88, 21.88], [0.64, 14.97, 21.98], [0.66, 13.04, 31.95], [2.53, 11.11, 31.95], [2.53, 13.04, 29.95], [0.66, 11.11, 29.95], [0.66, 13.04, 27.94], [2.53, 11.11, 27.94], [2.53, 13.05, 25.94], [0.66, 11.11, 25.96], [0.66, 13.06, 23.97], [2.54, 11.12, 23.93], [2.54, 13.05, 21.89], [0.68, 11.11, 22.0], [0.66, 9.17, 31.95], [2.53, 7.23, 31.95], [2.53, 9.17, 29.95], [0.66, 7.23, 29.95], [0.66, 9.17, 27.94], [2.53, 7.23, 27.94], [2.53, 9.17, 25.93], [0.66, 7.22, 25.93], [0.66, 9.19, 23.96], [2.52, 7.24, 23.9], [2.52, 9.21, 21.85], [0.66, 7.25, 21.98], [0.66, 5.29, 31.95], [2.53, 3.35, 31.95], [2.53, 5.29, 29.95], [0.66, 3.35, 29.95], [0.66, 5.29, 27.94], [2.53, 3.35, 27.94], [2.52, 5.29, 25.91], [0.66, 3.35, 25.92], [0.65, 5.29, 23.9], [2.5, 3.35, 23.88], [2.5, 5.31, 21.85], [0.6, 3.35, 21.93]], "largest_force_eV_per_A": 0.024}, "notes_on_the_results": {"warnings": ["PtSe₂ has few states at its Fermi level, which its faces, strain or doping can therefore move, and it's calculated without spin–orbit coupling. On this k-mesh its slab shows a gap of 0.39 eV, within which that level is unsure, and the standard errors allow half of it.", "The calculated cell of PtSe₂ differs in shape from its measured one by over 5%, so the fit and the strains may not be the real crystal's."]}, "run_times": ["structure search with the learned potential PET-MAD and D3 (114 atoms): 155 s on 16 vCPUs (AMD EPYC).", "r²SCAN+rVV10 relaxation of a slab in our DFT code, 3 runs (54 to 114 atoms): 57 to 2,416 s each on 16 vCPUs (Intel Xeon).", "r²SCAN+rVV10 single point of a slab in our DFT code (114 atoms): 248 s on 60 vCPUs (AMD EPYC).", "r²SCAN+rVV10 single point of a slab in our DFT code, 2 runs (54 to 60 atoms): 140 to 204 s each on 16 vCPUs (Intel Xeon)."]}